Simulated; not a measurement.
{"title": "On fluorinated α-Al₂O₃(0001), with 10.2 F per nm², one Al atom takes 2 C₂H₅ in exchange for the surface's halide", "sort": "ligand exchange", "process": "A model of a step in thermal atomic layer etching. Materials and reagents are varied systematically, so this pair needn't be a known or workable etch.", "surface": "fluorinated α-Al₂O₃(0001), with 10.2 F per nm². The reacting atom is one of the top Al atoms, chosen for its bonds to F. As prepared it has 2 O and 2 F as neighbours, of which 1 F is terminal. But the starting surface here is a rebuilt form that a search found, 0.97 eV below the prepared one in r²SCAN+rVV10, in which the Al atom has moved 5.5 Å and has 3 F and 3 O as neighbours.", "notation": "Each energy is that of its equation's right side less the left, so it's negative where energy is released. What isn't in square brackets is a gas.", "series": [{"series": "On fluorides and fluorinated surfaces, a metal atom takes 2 C₂H₅ in exchange for the surface's halide", "what_changes": "the surface", "here": "fluorinated α-Al₂O₃(0001), with 10.2 F per nm²"}, {"series": "On surfaces of Al₂O₃ that end in a halide, a metal atom takes 2 C₂H₅ in exchange for the surface's halide", "what_changes": "the face or the site", "here": "fluorinated α-Al₂O₃(0001), with 10.2 F per nm²"}, {"series": "On fluorinated α-Al₂O₃(0001), with 10.2 F per nm², one Al atom takes 2 of an anionic ligand in exchange for the surface's halide", "what_changes": "the ligand", "here": "C₂H₅"}, {"series": "On fluorinated α-Al₂O₃(0001), with 10.2 F per nm², one Al atom takes one C₂H₅ after another", "what_changes": "their number", "here": 2}], "method": {"slab": "The slab was cut from the bulk crystal, with 4 Al–O₃–Al layers, of which the lowest is held. Some of the top layer's O were each exchanged for two F, at places that were sought with the learned potential PET-MAD and ranked in r²SCAN+rVV10. Its back has the same ending, which is held too. For this record DFT relaxed all but the 42 held atoms of the slab's 154 (Al₅₆O₇₀F₂₈), in a periodic cell of 12.58 by 12.58 Å at 120° (1.37 nm²) that is 30 Å high.", "dft": "Plane-wave PAW DFT in our DFT code, with a cutoff of 570 eV (around which the plane waves fade out), the Γ point alone, Gaussian smearing of 0.02 eV and a dipole correction. Each gas is one molecule in a box, at the same cutoff. Structures were converged on r²SCAN+rVV10's own forces, to 0.03 eV/Å unless a doubt says otherwise, by our optimiser, in which a learned potential only chooses the next point. Each energy is then a single point with a search for lower electronic states, magnetic ones included. The values in HSE06-D3(BJ), rev-vdW-DF2, RPBE and ωB97M-V are such single points on r²SCAN+rVV10's structures, and not those methods' own minima or saddles. RPBE has no dispersion term, so can put a state that dispersion binds, as it does a large adsorbed molecule, far too high.", "search": "Each changed surface was searched with the potential PET-MAD-S 1.6, learned from r²SCAN without spin, with D3(BJ) added, in 432 to 672 relaxations from random starts, short hot dynamics, ligands placed anew and hops of anions. Only forms in which every ligand is whole and bonded to the reacting atom, and no other metal atom has moved by over 1.6 Å, were counted. Those counts include a deeper search, from new starts and with more moves of anions, for the starting surface, the surface with 1 C₂H₅ on its Al atom and 1 F fewer, the surface with 2 C₂H₅ on its Al atom and 2 F fewer and the surface without its Al atom and 3 F. The prepared surface stays the start unless DFT puts another form over 0.1 eV lower. A further search began from a form of the state before that DFT had relaxed. The vacancy was also searched without the limit on moves, which found nothing over 0.1 eV below the given form. More starts were then made from these states' forms and their relatives' (with other ligands, or more or fewer, on this slab or a like one), and most were first relaxed and ranked with a second learned potential. Such a start led DFT to the given form of [the starting surface] and [the surface without its Al atom and 3 F]. This record's counts and times leave out that ranking, and the starts that weren't kept. Molecules' shapes and spins were searched with the learned potential OrbMol-v2. DFT relaxed the lowest one or few of each, and its own lowest is given. A lower form may exist."}, "known_errors": ["This sort missed our check against the temperatures at which chlorosilanes and TiCl₄ begin to etch fluoride powders, which tests only an order. Over 17 cases, the energy of an atom's whole removal from one flat face in r²SCAN+rVV10 put 28 of 38 like pairs (74%) in the measured order, where the mark was 75% and chance gives 50%. Those cases rest on seven slabs, and no other ligand or sort of surface was tested.", "A search with twice the effort and another seed led DFT to a form of one of the changed surfaces over 0.1 eV lower in 11 of 46 repeated cases (by up to 1.33 eV). Those repeats were made without any deeper search. On halides, slabs with 1.5 to 2.1 times the atoms changed 12 cases' energies by 0.076 eV on average (2.1% of their mean size), and by at most 0.22. VASP, on the same structures and where it found the same total moments, changed 26 cases' energies by 0.035 eV on average (1.3% of their mean size), and by at most 0.18. A finer k-mesh changed 24 cases' energies by 0.007 eV on average (0.2% of their mean size), and by at most 0.08.", "With two or more ligands on the atom, one search alone can miss a far lower form. ", "Molecules and crystals passed our check of the changes between like cases, against measured or tabulated enthalpies, which include the vibrations that these energies lack. r²SCAN+rVV10's mean errors, with their shares of the enthalpies' mean size, were 0.17 eV (5%) for 19 sublimations of halides, 0.10 eV (9%) for 13 gaseous dimers and adducts, 0.31 eV (33%) for 9 gas reactions that each exchange two to four F for Cl (half of it from InF₃ alone) and 0.33 eV (35%) for 4 reactions that form gaseous acetylacetonates. In the first two groups its values mostly lie above the enthalpies. On r²SCAN+rVV10's structures the four shares were 4, 8, 50 and 52% in HSE06-D3(BJ); 11, 10, 39 and 46% in rev-vdW-DF2; 43, 42, 41 and 53% in RPBE; 4, 5, 35 and 24% in ωB97M-V.", "Energies are electronic ones, extrapolated to no smearing, with no zero-point, thermal or entropy terms and no spin–orbit coupling. They hold for this slab and coverage, and the slab's size wasn't varied for this case.", "These are differences between minima. No barrier was calculated, nor any decomposition of the ligands, and each gas is the one written molecule, though some would condense or form larger ones."], "values": [{"quantity": "energy to take up the last ligand from its acid", "definition": "[the surface with 1 C₂H₅ on its Al atom and 1 F fewer] + C₂H₆ → [the surface with 2 C₂H₅ on its Al atom and 2 F fewer] + HF", "eV": {"r²SCAN+rVV10": 3.07, "HSE06-D3(BJ)": 2.87, "rev-vdW-DF2": 2.93, "RPBE": 3.09, "ωB97M-V": 2.97}, "agreement": "The 4 methods with dispersion agree on the sign, and span 0.20 eV, or 7% of r²SCAN+rVV10's value. RPBE, without dispersion, has the same sign as r²SCAN+rVV10."}, {"quantity": "energy for the atom to leave with its ligands", "definition": "[the surface with 2 C₂H₅ on its Al atom and 2 F fewer] → [the surface without its Al atom and 3 F] + AlF(C₂H₅)₂", "eV": {"r²SCAN+rVV10": 3.19, "HSE06-D3(BJ)": 3.24, "rev-vdW-DF2": 2.8, "RPBE": 1.58, "ωB97M-V": 3.1}, "agreement": "The 4 methods with dispersion agree on the sign, and span 0.44 eV, or 14% of r²SCAN+rVV10's value. RPBE, without dispersion, has the same sign as r²SCAN+rVV10."}, {"quantity": "energy for the atom to leave as its plain halide", "definition": "[the starting surface] → [the surface without its Al atom and 3 F] + AlF₃", "eV": {"r²SCAN+rVV10": 4.46, "HSE06-D3(BJ)": 4.29, "rev-vdW-DF2": 3.89, "RPBE": 2.86, "ωB97M-V": 4.3}, "agreement": "The 4 methods with dispersion agree on the sign, and span 0.57 eV, or 13% of r²SCAN+rVV10's value. RPBE, without dispersion, has the same sign as r²SCAN+rVV10."}, {"quantity": "energy of the whole removal from this site", "definition": "[the starting surface] + 2 C₂H₆ → [the surface without its Al atom and 3 F] + AlF(C₂H₅)₂ + 2 HF", "eV": {"r²SCAN+rVV10": 8.46, "HSE06-D3(BJ)": 8.03, "rev-vdW-DF2": 7.7, "RPBE": 6.66, "ωB97M-V": 8.18}, "agreement": "The 4 methods with dispersion agree on the sign, and span 0.76 eV, or 9% of r²SCAN+rVV10's value. RPBE, without dispersion, has the same sign as r²SCAN+rVV10."}, {"quantity": "dimerisation energy of the product", "definition": "2 AlF(C₂H₅)₂ → (AlF(C₂H₅)₂)₂", "eV": {"r²SCAN+rVV10": -2.04, "HSE06-D3(BJ)": -1.92, "rev-vdW-DF2": -1.75, "RPBE": -1.28, "ωB97M-V": -1.96}, "agreement": "The 4 methods with dispersion agree on the sign, and span 0.29 eV, or 14% of r²SCAN+rVV10's value. RPBE, without dispersion, has the same sign as r²SCAN+rVV10."}, {"quantity": "energy to take up the last ligand from another reagent", "definition": "[the surface with 1 C₂H₅ on its Al atom and 1 F fewer] + Zn(C₂H₅)₂ → [the surface with 2 C₂H₅ on its Al atom and 2 F fewer] + ZnF(C₂H₅)", "eV": {"r²SCAN+rVV10": 1.75, "HSE06-D3(BJ)": 1.65, "rev-vdW-DF2": 1.67, "RPBE": 1.8, "ωB97M-V": 1.71}, "agreement": "The 4 methods with dispersion agree on the sign, and span 0.10 eV, or 6% of r²SCAN+rVV10's value. RPBE, without dispersion, has the same sign as r²SCAN+rVV10."}, {"quantity": "energy of the whole removal from this site by that reagent", "definition": "[the starting surface] + 2 Zn(C₂H₅)₂ → [the surface without its Al atom and 3 F] + AlF(C₂H₅)₂ + 2 ZnF(C₂H₅)", "eV": {"r²SCAN+rVV10": 5.83, "HSE06-D3(BJ)": 5.6, "rev-vdW-DF2": 5.17, "RPBE": 4.09, "ωB97M-V": 5.66}, "agreement": "The 4 methods with dispersion agree on the sign, and span 0.66 eV, or 11% of r²SCAN+rVV10's value. RPBE, without dispersion, has the same sign as r²SCAN+rVV10."}], "notes": ["In the search for the surface with 1 C₂H₅ on its Al atom and 1 F fewer, the learned potential met a form 0.22 eV below its own lowest, in which a ligand was no longer bonded to the reacting atom, and which DFT didn't calculate. That form was passed over, so the state may be metastable.", "With 1 C₂H₅, 1 of the surface's own F has gone to a new site, and that state's energy includes this, on which the methods can differ much.", "In the search for the surface with 2 C₂H₅ on its Al atom and 2 F fewer, the learned potential met a form 1.37 eV below its own lowest, in which a ligand was no longer bonded to the reacting atom, and which DFT didn't calculate. That form was passed over, so the state may be metastable.", "With 2 C₂H₅, the Al atom has moved 2.1 Å from its place in the rebuilt surface."], "states": {"about": "All of these are r²SCAN+rVV10's, unless a key names another method. An atom's number is its place in the cell, and a bonded neighbour is any atom within about 1.3 times the sum of the covalent radii. A slab's gap and edges are those of the whole thin slab at its k-points, surface states and underside included, so they aren't the material's own. Where a molecule has no bound empty level, its LUMO is a state of its box. The dipole is the whole cell's, and is positive where its positive end is on top. Numbers differ from state to state. Positions are those of the reacting atom, its ligands and their bonded neighbours, or of the atoms around a vacancy, with the vacuum along +z.", "each": [{"state": "the starting surface", "formula": "Al₅₆O₇₀F₂₈", "other_starts_relaxed_by_dft_lie_higher_by_eV": [0.2, 0.27, 0.4, 0.97], "bonded_neighbours_Å": {"Al144": "F136 1.73, F149 1.85, F150 1.91, O127 1.89, O125 1.92, O121 1.93"}, "bonds_that_tie_it_to_the_surface_Å": {"Al144": [1.73, 1.85, 1.89, 1.91, 1.92, 1.93]}, "bader_charges_e": {"Al144": 2.62}, "gap_eV": {"r²SCAN+rVV10": 5.84, "HSE06-D3(BJ)": 6.89}, "band_edges_from_the_vacuum_eV": {"r²SCAN+rVV10": {"highest_filled": -8.89, "lowest_empty": -3.05}, "HSE06-D3(BJ)": {"highest_filled": -9.8, "lowest_empty": -2.9}}, "dipole_e_Å": 0.89, "positions_Å": "O121 10.51 3.51 14.92; O125 9.64 1.13 14.73; O127 12.09 1.51 14.76; F136 9.49 2.67 16.96; Al144 10.77 1.96 16.04; F149 10.54 0.27 16.77; F150 12.40 2.51 16.88"}, {"state": "the surface with 1 C₂H₅ on its Al atom and 1 F fewer", "formula": "Al₅₆C₂H₅O₇₀F₂₇", "other_starts_relaxed_by_dft_lie_higher_by_eV": [0.14, 0.14, 0.19, 0.52, 0.52], "bonded_neighbours_Å": {"Al144": "O127 1.82, O125 1.95, O121 2.07, C154 1.93, F152 1.98"}, "bonds_that_tie_it_to_the_surface_Å": {"Al144": [1.82, 1.95, 1.98, 2.07]}, "ligands'_bonds_to_metal_atoms_Å": ["C₂H₅: C154–Al144 1.93"], "rise_from_its_starting_place_Å": 0.12, "bader_charges_e": {"Al144": 2.48, "C154": -0.74, "sum over the ligands": -0.67}, "gap_eV": {"r²SCAN+rVV10": 5.03, "HSE06-D3(BJ)": 5.87}, "dipole_e_Å": 0.7}, {"state": "the surface with 2 C₂H₅ on its Al atom and 2 F fewer", "formula": "Al₅₆C₄H₁₀O₇₀F₂₆", "other_starts_relaxed_by_dft_lie_higher_by_eV": [0.08, 0.09, 0.71, 0.74, 1.42, 1.42, 1.58, 1.58], "bonded_neighbours_Å": {"Al144": "O125 1.85, F149 1.85, C153 1.93, C160 2.14, C161 2.35"}, "bonds_that_tie_it_to_the_surface_Å": {"Al144": [1.85, 1.85]}, "ligands'_bonds_to_metal_atoms_Å": ["C₂H₅: C153–Al144 1.93", "C₂H₅: C160–Al143 2.06, C160–Al144 2.14, C161–Al144 2.35"], "rise_from_its_starting_place_Å": 0.8, "bader_charges_e": {"Al144": 2.47, "C153": -0.72, "C160": -0.9, "sum over the ligands": -1.47}, "gap_eV": {"r²SCAN+rVV10": 5.5, "HSE06-D3(BJ)": 6.31}, "band_edges_from_the_vacuum_eV": {"r²SCAN+rVV10": {"highest_filled": -7.36, "lowest_empty": -1.86}, "HSE06-D3(BJ)": {"highest_filled": -8.01, "lowest_empty": -1.7}}, "dipole_e_Å": 1.66, "positions_Å": "O125 9.37 1.10 15.07; Al143 9.85 -0.63 15.39; Al144 8.89 1.33 16.84; F149 9.18 3.15 16.94; C153 7.21 1.08 17.76; C154 6.31 2.32 17.91; H155 7.44 0.67 18.76; H156 6.66 0.28 17.26; H157 6.04 2.73 16.93; H158 6.80 3.11 18.48; H159 5.38 2.08 18.43; C160 10.03 -0.38 17.43; C161 10.70 0.79 18.22; H162 10.86 -1.10 17.29; H163 9.31 -0.91 18.06; H164 9.99 1.54 18.62; H165 11.47 1.31 17.65; H166 11.17 0.41 19.14"}, {"state": "C₂H₆", "formula": "C₂H₆", "bonded_neighbours_Å": {"H1": "C2 1.09"}, "bader_charges_e": {"H1": -0.02, "C2": 0.06}}, {"state": "HF", "formula": "HF", "bonded_neighbours_Å": {"H1": "F2 0.92"}, "bader_charges_e": {"H1": 0.72, "F2": -0.72}}, {"state": "the surface without its Al atom and 3 F", "formula": "Al₅₅O₇₀F₂₅", "other_starts_relaxed_by_dft_lie_higher_by_eV": [0.55, 0.56, 0.66, 0.76, 0.76, 0.93], "bonded_neighbours_Å": {"O125": "Al143 1.69, Al119 1.81, Al106 1.92", "O127": "Al144 1.74, Al113 1.78, Al106 1.87", "O121": "Al141 1.74, Al117 1.78, Al106 1.86", "Al141": "F147 1.64, F134 1.88, O133 1.74, O121 1.74", "Al143": "O125 1.69, O120 1.70, O129 1.71", "F148": "Al144 1.64", "Al119": "O133 1.77, O125 1.81, O88 1.90, O101 1.94, O98 2.00, F136 1.81", "F136": "Al119 1.81, Al110 1.83"}, "gap_eV": {"r²SCAN+rVV10": 5.66, "HSE06-D3(BJ)": 6.65}, "dipole_e_Å": 0.97, "positions_Å": "Al119 8.04 1.61 13.92; O121 10.47 3.60 14.77; O125 9.54 1.13 14.81; O127 12.18 1.55 14.78; F136 6.96 0.37 14.67; Al141 8.96 3.99 15.53; Al143 9.84 -0.53 15.00; F148 13.44 2.67 17.14"}, {"state": "AlF(C₂H₅)₂", "formula": "AlC₄H₁₀F", "bonded_neighbours_Å": {"Al1": "F2 1.66, C3 1.95, C10 1.95"}, "bader_charges_e": {"Al1": 2.39, "F2": -0.89, "C3": -0.71, "C10": -0.71}, "homo_lumo_gap_eV": {"r²SCAN+rVV10": 5.49, "HSE06-D3(BJ)": 6.07}, "positions_Å": "Al1 7.94 8.82 8.05; F2 7.64 7.51 7.08; C3 8.34 10.51 7.17; C4 8.61 11.69 8.12; H5 7.51 10.75 6.50; H6 9.19 10.36 6.50; H7 7.76 11.89 8.77; H8 8.83 12.61 7.57; H9 9.47 11.50 8.77; C10 7.86 8.53 9.97; C11 7.52 7.10 10.42; H12 7.14 9.24 10.40; H13 8.82 8.84 10.40; H14 8.25 6.38 10.05; H15 6.55 6.79 10.04; H16 7.50 7.01 11.51"}, {"state": "AlF₃", "formula": "AlF₃", "bonded_neighbours_Å": {"Al1": "F4 1.63, F3 1.63, F2 1.63"}, "bader_charges_e": {"Al1": 2.6, "F4": -0.87}}, {"state": "(AlF(C₂H₅)₂)₂", "formula": "Al₂C₈H₂₀F₂", "bonded_neighbours_Å": {"Al1": "F18 1.83, F2 1.83, C10 1.95, C3 1.95", "Al17": "F18 1.83, F2 1.83, C26 1.95, C19 1.95"}, "bader_charges_e": {"Al1": 2.44, "Al17": 2.44, "F18": -0.92, "C26": -0.69}}, {"state": "Zn(C₂H₅)₂", "formula": "ZnC₄H₁₀", "bonded_neighbours_Å": {"Zn1": "C2 1.93, C9 1.93"}, "bader_charges_e": {"Zn1": 0.78, "C9": -0.31}}, {"state": "ZnF(C₂H₅)", "formula": "ZnC₂H₅F", "bonded_neighbours_Å": {"Zn1": "F2 1.74, C3 1.90"}, "bader_charges_e": {"Zn1": 0.99, "F2": -0.72, "C3": -0.27}}]}, "run_times": ["r²SCAN+rVV10 relaxation in our DFT code, with the learned potential PET-MAD choosing the steps, 36 runs (150 to 166 atoms): 70 to 509 s each on 16 vCPUs (AMD EPYC, AMD EPYC 9755, Intel Xeon, Intel Xeon 6975P-C).", "r²SCAN+rVV10 single point in our DFT code, with a search for lower electronic states, 35 runs (150 to 166 atoms): 54 to 512 s each on 16 vCPUs (AMD EPYC, AMD EPYC 9755, Intel Xeon, Intel Xeon 6975P-C).", "search for low forms with the learned potential PET-MAD and D3(BJ), 12 runs (150 to 166 atoms): 1,227 to 7,473 s each on 16 vCPUs (AMD EPYC, Intel Xeon).", "search for low forms with the learned potential PET-MAD and D3(BJ), 2 runs (154 atoms): 2,964 to 3,187 s each on 32 vCPUs (AMD EPYC, Intel Xeon).", "rev-vdW-DF2 single point in our DFT code, with a search for lower electronic states, 5 runs (150 to 166 atoms): 95 to 169 s each on 16 vCPUs (AMD EPYC 9755, Intel Xeon).", "RPBE single point in our DFT code, with a search for lower electronic states, 5 runs (150 to 166 atoms): 36 to 109 s each on 16 vCPUs (AMD EPYC, AMD EPYC 9755, Intel Xeon).", "HSE06-D3(BJ) single point in our DFT code, with a search for lower electronic states, 5 runs (150 to 166 atoms): 13 to 21 s each on one H100.", "ωB97M-V single point in our DFT code, with a search for lower electronic states, 5 runs (150 to 166 atoms): 32 to 36 s each on one H100.", "search for a molecule's low forms with the learned potential OrbMol-v2, 7 runs (2 to 31 atoms): 11 to 212 s each on 8 vCPUs (AMD EPYC, Intel Xeon).", "r²SCAN+rVV10 relaxation of a molecule in our DFT code, with the learned potential OrbMol-v2 choosing the steps, 7 runs (2 to 32 atoms): 12 to 97 s each on 16 vCPUs (AMD EPYC).", "r²SCAN+rVV10 single point of a molecule in our DFT code, with a search for lower electronic states, 6 runs (2 to 16 atoms): 29 to 80 s each on 8 vCPUs (AMD EPYC).", "rev-vdW-DF2 single point of a molecule in our DFT code, with a search for lower electronic states, 6 runs (2 to 16 atoms): 18 to 55 s each on 8 vCPUs (AMD EPYC).", "RPBE single point of a molecule in our DFT code, with a search for lower electronic states, 6 runs (2 to 16 atoms): 9 to 28 s each on 8 vCPUs (AMD EPYC).", "HSE06-D3(BJ) single point of a molecule in our DFT code, with a search for lower electronic states, 3 runs (2 to 8 atoms): 19 to 24 s each on 8 vCPUs (AMD EPYC).", "ωB97M-V single point of a molecule in our DFT code, with a search for lower electronic states, 3 runs (2 to 8 atoms): 63 to 66 s each on 8 vCPUs (AMD EPYC).", "HSE06-D3(BJ) single point of a molecule in our DFT code, with a search for lower electronic states, 3 runs (9 to 16 atoms): 10 to 19 s each on one H200.", "ωB97M-V single point of a molecule in our DFT code, with a search for lower electronic states, 3 runs (9 to 16 atoms): 15 to 24 s each on one H200.", "r²SCAN+rVV10 single point of a molecule in our DFT code, with a search for lower electronic states (32 atoms): 60 s on 16 vCPUs (AMD EPYC).", "rev-vdW-DF2 single point of a molecule in our DFT code, with a search for lower electronic states (32 atoms): 95 s on 16 vCPUs (Intel Xeon).", "RPBE single point of a molecule in our DFT code, with a search for lower electronic states (32 atoms): 47 s on 16 vCPUs (AMD EPYC 9755).", "HSE06-D3(BJ) single point of a molecule in our DFT code, with a search for lower electronic states (32 atoms): 167 s on 16 vCPUs (AMD EPYC 9755).", "ωB97M-V single point of a molecule in our DFT code, with a search for lower electronic states (32 atoms): 483 s on 16 vCPUs (AMD EPYC 9755)."]}